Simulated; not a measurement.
{"formula": "K3Ta2AsSe11", "space_group": "Cc", "property": "relaxed structure and ground state", "method": {"name": "r²SCAN0", "program": "dft", "in_general": "The crystal is relaxed with density functional theory in a plane-wave PAW code, using r²SCAN0, a hybrid of r²SCAN with a quarter of exact exchange, with spin. DFT starts from a learned potential's guess (PET-MAD or PET-OMat) where that lies near the starting structure, and from the starting structure too where the guess goes far. A few collinear magnetic orders are tried wherever a moment survives, and the relaxation keeps the starting symmetry unless such an order lowers it. All this is at 0 K, for perfectly ordered crystals, without zero-point energy, spin–orbit coupling, a Hubbard U or long-range dispersion forces. Here r²SCAN relaxes each crystal first and searches its magnetic orders. r²SCAN0 then relaxes it again on a coarser k-mesh, and its energy is corrected to the usual mesh by the change that r²SCAN shows between the two. In HSE06, where we tested it, that leaves an error of about 2 meV per atom in an insulator, and up to 20 in a metal. Where both functionals give a crystal no moments and a gap of over 0.15 eV, and r²SCAN shows that the coarser mesh displaces its structure, that is corrected in the same way.", "caveats": ["Here k is in the reciprocal axes of the conventional cell. r²SCAN0 is meant for wide gaps. In our tests, those that it put under 5 eV were 0.8 eV too wide on average."]}, "structure": {"cell": {"a": 15.01, "b": 13.192, "c": 10.06, "beta": 100.08}, "sites": [["K", "4a", 0, 0.0663, 0], ["K", "4a", 0.117, 0.4149, 0.7561], ["K", "4a", 0.2453, 0.0723, 0.6593], ["Ta", "4a", 0.1994, 0.2284, 0.2751], ["Ta", "4a", 0.3863, 0.2913, 0.0933], ["As", "4a", 0.4619, 0.1494, 0.8265], ["Se", "4a", 0.0366, 0.1683, 0.6797], ["Se", "4a", 0.0906, 0.3056, 0.0747], ["Se", "4a", 0.118, 0.348, 0.4253], ["Se", "4a", 0.1309, 0.0782, 0.3298], ["Se", "4a", 0.2062, 0.2014, 0.0201], ["Se", "4a", 0.3006, 0.4579, 0.0268], ["Se", "4a", 0.3068, 0.4041, 0.2479], ["Se", "4a", 0.3289, 0.251, 0.4822], ["Se", "4a", 0.3679, 0.1612, 0.3003], ["Se", "4a", 0.3957, 0.3107, 0.838], ["Se", "4a", 0.4029, 0.097, 0.023]], "relaxed_in": "r²SCAN0", "starting_structure": "a measured one from the Crystallography Open Database", "before_relaxation": {"space_group": "Cc", "cell": {"a": 14.924, "b": 12.938, "c": 9.943, "beta": 100.32}, "sites": [["K", "4a", 0, 0.0675, 0], ["K", "4a", 0.1196, 0.4193, 0.7515], ["K", "4a", 0.2468, 0.0768, 0.6657], ["Ta", "4a", 0.2014, 0.2274, 0.272], ["Ta", "4a", 0.3861, 0.2904, 0.0871], ["As", "4a", 0.4651, 0.1494, 0.818], ["Se", "4a", 0.0383, 0.1704, 0.6733], ["Se", "4a", 0.0902, 0.3098, 0.0718], ["Se", "4a", 0.1208, 0.3481, 0.4265], ["Se", "4a", 0.1297, 0.0765, 0.3289], ["Se", "4a", 0.2062, 0.2015, 0.0126], ["Se", "4a", 0.3006, 0.4625, 0.0241], ["Se", "4a", 0.3089, 0.4046, 0.2488], ["Se", "4a", 0.3337, 0.2471, 0.4821], ["Se", "4a", 0.3703, 0.1554, 0.2944], ["Se", "4a", 0.3952, 0.3136, 0.828], ["Se", "4a", 0.4006, 0.0925, 0.0125]]}}, "values": {"volume_Å3_per_atom": 28.84, "density_g_per_cm3": 4.82, "formation_energy_eV_per_atom": -0.907, "band_gap_eV": 2.93, "least_direct_gap_eV": 2.98, "magnetic_order": "none"}, "measured": ["Measured at an unlisted temperature: a = 14.924 Å, b = 12.938 Å, c = 9.943 Å and β = 100.32° (Do and Kanatzidis, Journal of Alloys and Compounds 381, 41, 2004; COD 1536479). The relaxed volume is 3.8% larger. In the measured cell, the relaxed fractional coordinates put every atom within 0.12 Å of its measured place."], "notes_on_the_results": {"notes": ["Relaxed K₃Ta₂AsSe₁₁: space group Cc, 34 atoms in the primitive cell, 28.84 Å³ per atom, 4.82 g/cm³", "Neighbours: K1 has 10 Se at 3.37 to 3.95 Å [2 more Se at 4.30 to 4.42 Å]. K2 has 10 Se at 3.44 to 4.10 Å and 1 As at 4.01 Å [2 more Se at 4.24 to 4.34 Å]. K3 has 10 Se at 3.30 to 4.14 Å and 1 As at 3.54 Å [2 more Se at 4.49 to 4.57 Å]. Ta1 has 7 Se at 2.34 to 2.86 Å [distorted TaSe₇ pentagonal bipyramid]. Ta2 has 7 Se at 2.33 to 2.93 Å [distorted TaSe₇ pentagonal bipyramid]. As has 3 Se (1 at 2.36, 1 at 2.38 and 1 at 2.40 Å) and 2 K at 3.54 and 4.01 Å. Se1 and Se4 have 1 Ta at 2.33 to 2.34 Å and 4 K at 3.30 to 3.62 Å. Se2 has 1 Se at 2.35 Å, 1 Ta at 2.57 Å (Se–Se–Ta 64°) and 3 K (1 at 3.47, 1 at 3.60 and 1 at 4.10 Å). Se3 has 1 As at 2.38 Å, 1 Ta at 2.63 Å (As–Se–Ta 107°) and 2 K at 3.44 and 3.56 Å. Se5 has 1 Se at 2.35 Å, 2 Ta at 2.61 and 2.93 Å and 3 K (1 at 3.55, 1 at 3.88 and 1 at 3.94 Å). Se6 and Se8 have 1 Se at 2.32 to 2.34 Å, 1 Ta at 2.58 to 2.61 Å (Se–Se–Ta 64 to 65°) and 2 K at 3.33 to 3.56 Å. Se7 and Se9 have 1 Se at 2.32 to 2.34 Å, 2 Ta at 2.59 to 2.86 Å and 2 K at 3.52 to 3.97 Å. Se10 has 1 As at 2.36 Å, 1 Ta at 2.61 Å (As–Se–Ta 93°) and 1 K at 3.95 Å. Se11 has 1 As at 2.40 Å, 1 Ta at 2.68 Å (As–Se–Ta 90°) and 3 K (1 at 3.63, 1 at 3.69 and 1 at 4.01 Å). The shortest Ta–Ta distance is 3.70 Å.", "Formation energy: −0.907 eV per atom, from bcc K (space group Im-3m), bcc Ta (space group Im-3m), grey As (space group R-3m) and trigonal Se (space group P3_121).", "Magnetism: no moments.", "r²SCAN had relaxed the crystal to 28.92 Å³ per atom.", "Band gap (r²SCAN0): 2.93 eV, indirect, from the zone-boundary point k = (1, 0, 0) to a point near k = (0.82, 0.05, −0.58). At their nearest, the two edges' k-points lie 0.27 Å⁻¹ apart. The least direct gap is 2.98 eV, at a point near k = (0.71, 0.01, −0.58). On this structure r²SCAN's gap is 1.57 eV, from a point near k = (0, 0.67, 0) to a point near k = (0.82, 0.05, −0.58), and its least direct gap is 1.62 eV. Here k is in the reciprocal axes of the conventional cell. r²SCAN0 is meant for wide gaps. In our tests, those that it put under 5 eV were 0.8 eV too wide on average."]}, "run_times": {"this_calculation": ["The learned potential PET-MAD, first guess at the structure, which DFT may not use (34 atoms): 11 s on 4 vCPUs (Intel Xeon).", "r²SCAN single point, 3 runs (34 atoms): from 27 s (12 k-points, spin-polarised) to 65 s (45 k-points) on 16 vCPUs (Intel Xeon), summing to 2.1 min.", "r²SCAN single point (34 atoms, 9 k-points): 39 s on 4 vCPUs (Intel Xeon).", "r²SCAN relaxation (34 atoms, 12 k-points, 8 steps): 48 s on 16 vCPUs (Intel Xeon).", "r²SCAN0 relaxation (34 atoms, 9 k-points, 8 steps): 2.5 min on 32 vCPUs (AMD EPYC).", "r²SCAN single point with band energies, 4 runs (34 atoms, 12 k-points): from 46 s (bands at 44 k-points) to 89 s (bands at 60 k-points) on 16 vCPUs, summing to 4.2 min.", "r²SCAN0 single point with band energies (34 atoms, 8 k-points, bands at 4 k-points): 1.9 min on 32 vCPUs (AMD EPYC).", "Together these used 4.3 vCPU-hours."]}}